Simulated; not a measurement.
{"formula": "BaTiO3", "space_group": "Amm2", "property": "point defect", "of": {"defect": "Nb on Ti's site"}, "method": {"name": "r²SCAN supercell at one k-point, searched from several starting structures in PBEsol, relaxed in VASP, given its energies by single points in our DFT code, corrected for its size, and set against HSE06's band edges", "program": "VASP 6.6.1 for the supercells' structures, with our DFT code for their energies, our DFT code for the band edges and the permittivity, and pydefect 0.10.1 for the correction", "known_error": "Twenty donors' levels were 0.15 eV from measured ones on average, but the seven deeper than 0.1 eV were 0.4 off and the worst 1.4; formation energies were 0.5 eV off for Schottky and Frenkel pairs, nearly all in halides, and a like calculation of neutral oxygen vacancies was 0.8 eV off. All those tests but the oxygen vacancies' had VASP's energies for the supercells, and not our DFT code's. The cells weren't relaxed again in our DFT code, which would usually change the energies only slightly."}, "notes": ["Charges from +1 to −1 were calculated, in a supercell of 60 atoms whose images lie 9.8 Å apart. There, at one mean-value k-point, away from Γ, VASP relaxed ten defect structures with PBEsol, and then, with r²SCAN, the best at each charge that the defect held. A relaxation stops, often at its first step in the second functional, once it is predicted to gain under 4 meV more in the first or 8 meV in the second, and that gain is counted. One that runs out of steps may have up to 50 meV left. The size correction (after Kumagai and Oba) uses a static permittivity taken as 22 to over 200 by axis. In our DFT code's perturbation theory with r²SCAN a polar vibration is imaginary, at 74i cm⁻¹, so the crystal has no static permittivity of its own, and that vibration is taken as real and very soft.", "Only the nearest neighbours are listed, so longer bonds may be left out. In such a compound of Ti, HSE06's gap may be too wide as well as too narrow, and the levels' depths err with it. The edges' error also passes into the formation energies of charged states, and of those with a shallow or localised carrier.", "The remaining notes are on the crystal's structure and ground state.", "The gap in r²SCAN is typically 20 to 30% too narrow, by our tests."], "caution": "Some of these results are doubtful; see the notes after them.", "structure": {"cell": {"a": 3.963, "b": 5.716, "c": 5.749}, "sites": [["Ba", "2a", 0, 0, 0], ["Ti", "2b", 0.5, 0, 0.4844], ["O", "2a", 0, 0, 0.5181], ["O", "4e", 0.5, 0.243, 0.2713]], "relaxed_in": "r²SCAN", "starting_structure": "a measured one from the Crystallography Open Database"}, "values": {"host_band_gap_eV": 3.75, "stable_charges": [1, 0], "further_charges_may_be_stable": true, "transition_levels": [{"charges": "+1/0", "above_valence_band_eV": null, "below_conduction_band_eV": null}], "formation_energy_with_fermi_level_at_valence_band_top_eV": {"+1": -3.2, "0": null}, "formation_energy_with_fermi_level_in_mid_gap_eV": -1.32, "growth_for_these_energies": {"favours_the_defect": "most", "chemical_potentials_from_elements_at_0_K_eV": {"Nb": -2.04, "Ti": -3.27}, "in_equilibrium_with": ["solid Ba₃Ti₂NbO₉ from Alexandria"]}, "unpaired_electrons": {"+1": 0, "0": 1}}, "ground_state": {"method": "r²SCAN", "program": "our DFT code", "energy_above_hull_meV_per_atom": 0, "magnetic_order": "none"}, "notes_on_the_results": {"notes": ["By its imaginary polar vibration the perfect crystal would distort at 0 K, and these numbers are for the undistorted form.", "Aligned by the mean electrostatic potential, HSE06's valence-band top lies 0.71 eV below r²SCAN's, and its conduction-band bottom 0.42 eV above r²SCAN's, whose gap is 2.62 eV with the supercell's settings. Unless it is said below, a deep level stays put while those edges move, so its depth changes by that edge's shift.", "The formation energies and levels are from single points in our DFT code with r²SCAN, at the same k-point, on the structures that VASP relaxed: the perfect cell's and the defect's at a charge of +1, and also as the trapped electron distorts it. The elements' energies are our DFT code's too, as the chemical potentials are. The structures, the spins and the orbitals that decide which states count are VASP's. So are r²SCAN's own gap and band edges above.", "With r²SCAN, VASP also ran the states that are stable or nearly so in a larger supercell, of 130 atoms whose images lie 12.6 Å apart, but at a charge of 0, a carrier that was held in the first cell didn't stay localised there. So they all keep the first cell's energies, of which that state's is less sure than usual.", "It isn't known whether the defect can turn negative.", "At a charge of +1, it has 6 O at 1.95 to 2.12 Å, where Ti had 6 O at 1.85 to 2.21 Å. At a charge of 0 the defect has the localised electron. 55% of its orbital is on one Ti, with 8% on one Nb and 7% on another Ti nearby. The first Ti's 6 bonds to O, of 1.87 to 2.18 Å, change by between −0.07 and +0.19 Å.", "Where Nb has a partly filled d or f shell, its levels are less sure, since r²SCAN misplaces such a shell. At a charge of −1 the extra electrons spread widely from each of the search's usual starting structures that settled in PBEsol, whose conduction band lies too low. So four distorted starting structures were relaxed again at a k-point where that band lies 0.16 eV higher. None gave a settled structure with those electrons localised in the gap. A DX centre isn't ruled out.", "These further numbers aren't settled. The distortion that traps the electron costs 0.72 eV, so that its light would peak at 2.94 eV.", "At a charge of 0 the electron was trapped only in the first supercell, so it may be shallow, and that charge's energy and levels aren't settled.", "These numbers aren't settled, and are only for information. With the Fermi level at the valence-band top, the formation energy came out at 0.47 eV at a charge of 0. A localised carrier's energy is from an orbital of the distorted cell without it, and moves with its band edge from r²SCAN to HSE06. Counted from the valence-band top, the runs put the level (+1/0) at 3.67 eV.", "O₂ is taken as no richer than at 1000 K and 1 bar, and all else is at 0 K. With the Fermi level less than 3.20 eV above the valence-band top its energy is below zero, so it would form until it had pushed the Fermi level back."]}, "run_times": {"this_property": ["Our DFT code, r²SCAN single point, 5 runs: from 5 s (5 atoms, 128 k-points) to 16 s (60 atoms, 1 k-point, charged cell) on 4 vCPUs, summing to 56 s.", "Our DFT code, HSE06 single point with band energies (5 atoms, 128 k-points, bands at 1 k-point): 14 s on 16 vCPUs (AMD EPYC).", "Our DFT code, r²SCAN single point with band energies, 2 runs (5 atoms, 250 k-points): 5 s (bands at 4 k-points) and 5 s (bands at 22 k-points) on 4 vCPUs (AMD EPYC).", "Our DFT code, r²SCAN DFPT Γ-point phonons, permittivity and Born charges with their ground state (5 atoms, 128 k-points, further k-points of its own for the field's response): 18 s on 4 vCPUs (AMD EPYC).", "pydefect, finite-size charge corrections, 18 runs: 2 to 5 s each on 4 vCPUs (AMD EPYC), summing to 48 s.", "Its runs, timed or not, include those on the perfect crystal, and any on an element, but not those behind its hull of competing phases."]}}